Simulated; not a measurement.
{"formula": "Ca4Mg4Ru3H22", "space_group": "P-43m", "property": "relaxed structure and formation energy", "method": {"name": "r²SCAN", "program": "dft", "known_error": "On compounds other than oxides and halides in our tests, it missed measured formation enthalpies by 0.06 eV per atom and volumes by 1.6% on average. Its competing phases and elements may have used any of our builds. Put on one zero, their energies agreed within 0.13 meV per atom in nine of ten, but about one magnetic run in fifty ended in another state."}, "notes": ["A learned potential took the relaxation's first steps, and DFT finished it. No distortion of lower symmetry was looked for, except any that an order of spins or orbitals brings, so the crystal may be unstable against one.", "The hull is built from a list of measured and predicted phases of these elements, in the same method. Most of those were relaxed by a learned potential and then loosely by DFT, which in a few left the potential's cell as it was.", "In our tests the cohesive energies of 22 transition metals missed by 0.4 eV per atom on average, and a compound carries its elements' errors in proportion.", "The formation energy leaves out zero-point energy, which matters with so much hydrogen.", "A label such as H1 counts that element's sites, in the structure's order.", "The formation energy is relative to fcc Ca, hcp Mg, hcp Ru and H₂ molecules.", "Our list of phases has no other structure of this formula, so none was compared.", "The gap in r²SCAN is typically 20 to 30% too narrow, by our tests."], "structure": {"cell": {"a": 6.809}, "sites": [["Ca", "4e", 0.2042, 0.2042, 0.2042], ["Mg", "4e", 0.7119, 0.7119, 0.7119], ["Ru", "3c", 0, 0.5, 0.5], ["H", "4e", 0.8705, 0.8705, 0.8705], ["H", "6g", 0.2468, 0.5, 0.5], ["H", "12h", 0.2523, 0.5, 0]], "relaxed_in": "r²SCAN", "before_relaxation": {"source": "a guess, made by putting other elements into another crystal's structure, and relaxing or resizing it with learned potentials", "space_group": "P-43m", "cell": {"a": 6.802}, "sites": [["Ca", "4e", 0.2037, 0.2037, 0.2037], ["Mg", "4e", 0.7124, 0.7124, 0.7124], ["Ru", "3c", 0, 0.5, 0.5], ["H", "4e", 0.8707, 0.8707, 0.8707], ["H", "6g", 0.2467, 0.5, 0.5], ["H", "12h", 0.2516, 0.5, 0]]}}, "values": {"formation_energy_eV_per_atom": -0.556, "energy_above_hull_meV_per_atom": 0, "cohesive_energy_eV_per_atom": 3.15, "band_gap_eV": 2.84, "gap_is_direct": true, "least_direct_gap_eV": 2.84, "density_g_per_cm3": 3.07, "volume_Å3_per_atom": 9.57, "magnetic_order": "none", "dimensions_of_bonding": 3, "is_polar": false, "nearest_neighbours_Å": {"Ru–H": 1.68, "Mg–H": 1.87, "Ca–H": 2.38}, "neighbours": {"Ca": "12 H (3 at 2.38, 6 at 2.47 and 3 at 2.86 Å) [CaH₁₂ anticuboctahedron]", "Mg": "10 H (1 at 1.87, 3 at 2.06 and 6 at 2.45 Å)", "Ru": "6 H (2 at 1.68 and 4 at 1.69 Å) [RuH₆ octahedron]", "H1": "1 Mg at 1.87 Å and 3 Ca at 2.38 Å", "H2": "1 Ru at 1.68 Å, 2 Mg at 2.06 Å and 2 Ca at 2.86 Å", "H3": "1 Ru at 1.69 Å, 2 Mg at 2.45 Å and 2 Ca at 2.47 Å"}, "shortest_distances_of_other_pairs_Å": {"Mg–Ru": 2.83, "Ca–Ru": 3.17, "Ca–Mg": 3.45, "Ca–Ca": 3.93}, "lowest_mixture_of_other_formulas": [{"formula": "Ca2RuH6", "space_group": "Fm-3m", "share_of_atoms": 0.545, "formation_energy_eV_per_atom": -0.713, "structure_is_from": "the Materials Project"}, {"formula": "Mg2RuH6", "space_group": "Fm-3m", "share_of_atoms": 0.273, "formation_energy_eV_per_atom": -0.403, "structure_is_from": "the Materials Project"}, {"formula": "MgH2", "space_group": "P4_2/mnm", "share_of_atoms": 0.182, "formation_energy_eV_per_atom": -0.265, "structure_is_from": "the Materials Project"}], "energy_above_that_mixture_meV_per_atom": -9}, "notes_on_the_results": {"notes": ["Through its 12 H, Ca shares faces with 6 Mg and 3 Ru, edges with 3 Ca, and corners with 9 Ca. Through its 10 H, Mg shares faces with 6 Ca and 3 Ru, and corners with 9 Mg. Through its 6 H, Ru shares faces with 4 Ca and 4 Mg.", "The relaxed crystal is itself among the listed phases, one built by analogy with a form of Ca₄Mg₄Fe₃H₂₂.", "No moments survive from a start with parallel spins.", "The band gap is direct, at Γ."]}, "run_times": {"relaxation_and_ground_state": ["The learned potential PET-MAD, first guess at the structure, which DFT may not use (33 atoms): 7 s on 4 vCPUs (Intel Xeon).", "r²SCAN single point, 2 runs (33 atoms): 25 s (32 k-points, spin-polarised) and 25 s (128 k-points) on 4 vCPUs (Intel Xeon).", "r²SCAN relaxation (33 atoms, 32 k-points, 5 steps): 30 s on 4 vCPUs (Intel Xeon).", "r²SCAN single point with band energies (33 atoms, 32 k-points, bands at 19 k-points): 10 s on 16 vCPUs (Intel Xeon).", "r²SCAN single point with band energies (33 atoms, 32 k-points, bands at 2 k-points): 16 s on 4 vCPUs (Intel Xeon).", "Together these used 9.5 vCPU-minutes."]}}